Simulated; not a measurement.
{"formula": "Bi4I", "space_group": "C2/m", "property": "plasma frequency and Fermi velocity", "method": {"name": "r²SCAN+rVV10", "program": "The DFT code and BoltzTraP2 26.3.1", "known_error": "In our tests on 28 metals, its plasma frequencies missed the measured ones by 13% in the median and were mostly too high, most of all in the magnets Fe and FeSn, at 1.7 and 2.6 times the measured."}, "notes": ["BoltzTraP2 interpolated the bands from 1828 irreducible k-points. The sums over the Fermi surface are at 300 K, without spin–orbit coupling. The plasma frequency is Drude's, unscreened. All electrons are taken to have one mean free path λ, which isn't calculated. Correlations that make electrons heavier are left out."], "values": {"plasma_frequency_eV": 2.08, "rms_fermi_velocity_1e5_m_per_s": 4.63, "resistivity_times_mean_free_path_1e-16_ohm_m2": 57.0, "lowest_plasma_frequency_eV": 1.36, "highest_plasma_frequency_eV": 2.42, "resistivity_times_mean_free_path_along_best_axis_1e-16_ohm_m2": 42.2, "resistivity_times_mean_free_path_along_worst_axis_1e-16_ohm_m2": 119}, "structure": {"cell": {"a": 26.132, "b": 4.4, "c": 13.337, "beta": 103.74}, "sites": [["Bi", "4i", 0.0145, 0, 0.1182], ["Bi", "4i", 0.08, 0, 0.3832], ["Bi", "4i", 0.1133, 0, 0.6178], ["Bi", "4i", 0.2108, 0, 0.1285], ["Bi", "4i", 0.3416, 0, 0.6303], ["Bi", "4i", 0.3697, 0, 0.8637], ["Bi", "4i", 0.4368, 0, 0.1324], ["Bi", "4i", 0.465, 0, 0.3686], ["I", "4i", 0.1804, 0, 0.8903], ["I", "4i", 0.2688, 0, 0.3629]], "relaxed_in": "r²SCAN+rVV10", "starting_structure": "a calculated one from the Materials Project"}, "ground_state": {"method": "r²SCAN+rVV10", "program": "dft", "energy_above_hull_meV_per_atom": 16, "magnetic_order": "none"}, "notes_on_the_results": {"notes": ["The plasma frequency is 2.42 eV along b, 2.29 at 17° from c and 1.36 at 17° from the normal to the bc plane, with a root mean square of 2.08. On their own k-mesh, these sums have 0.29 states per eV and atom at the Fermi level.", "The resistivity times λ is 42.2 × 10⁻¹⁶ Ω m² along b, 48.9 at 21° from c and 119 at 6° from [101], with a harmonic mean of 57.0."]}, "run_times": {"this_property": ["r²SCAN+rVV10 single point with band energies, 10 runs (20 atoms, 60 k-points): from 25 s (bands at 43 k-points) to 3.5 min (bands at 914 k-points) on 16 vCPUs (AMD EPYC), summing to 18 min.", "BoltzTraP2, band interpolation and Boltzmann transport, 5 runs (20 atoms, 7 bands): from 5 s (43 irreducible k-points) to 17 s (1,828 irreducible k-points) on 4 vCPUs (AMD EPYC), summing to 38 s.", "Together these used 4.9 vCPU-hours."]}}